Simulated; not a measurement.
{"formula": "Sc5MgRu6", "space_group": "Immm", "property": "electric field gradients and quadrupole couplings", "method": {"name": "r²SCAN", "program": "dft", "known_error": "In our tests on 74 crystals, 83 quadrupole couplings of various elements lay typically 10% from the measured ones, and within 25% four times in five, though small ones can be far off."}, "caution": "Some of these results are doubtful; see the notes after them.", "values": {"sites": null}, "structure": {"cell": {"a": 4.492, "b": 6.36, "c": 13.492}, "sites": [["Sc", "2a", 0, 0, 0], ["Sc", "4i", 0, 0, 0.3384], ["Sc", "4j", 0.5, 0, 0.1684], ["Mg", "2d", 0.5, 0, 0.5], ["Ru", "4h", 0, 0.2551, 0.5], ["Ru", "8l", 0, 0.2491, 0.1667]], "relaxed_in": "r²SCAN", "starting_structure": "a calculated one from the Alexandria database"}, "ground_state": {"method": "r²SCAN", "program": "dft", "energy_above_hull_meV_per_atom": 60, "magnetic_order": "none"}, "notes_on_the_results": {"notes": ["The gradients are for atoms at rest. Vzz is the tensor's principal value of largest size, in 10²¹ V/m², and η its asymmetry. C_Q is the size of eQVzz/h, for ⁴⁵Sc, which has spin 7/2 and Q = −220 mb (Stone, IAEA, INDC(NDS)-0833, 2021). A site's number counts its element's sites in the structure's order. None is given as a value, since a gradient at Sc didn't settle.", "At Sc1, Vzz = −0.44 along a and η = 0.92, so ⁴⁵Sc has C_Q = 2.32 MHz and its highest NQR line at 0.451 MHz. A coarser mesh of k-points changes it by 10%.", "The gradient at Sc2 didn't settle, since its Vzz of about −0.27 changes by 0.07 on a coarser mesh of k-points.", "The gradient at Sc3 didn't settle, since its Vzz of about +0.08 changes by 0.09 on a coarser mesh of k-points.", "Vzz at other sites: Mg −0.09, Ru1 −2.25, Ru2 −2.81.", "At another element's site that isn't called unsure, a coarser mesh of k-points may change the gradient by up to a quarter, or by 0.04 × 10²¹ V/m² where it is small."]}, "run_times": {"this_property": ["r²SCAN single point with electric field gradients, 2 runs (12 atoms): 8 s (480 k-points) and 15 s (960 k-points) on 16 vCPUs (AMD EPYC)."]}}